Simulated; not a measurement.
{"formula": "C16H16N2O10Zn", "space_group": "P1", "property": "band gap", "method": {"name": "HSE06, without phonons or spin–orbit coupling, but for the values that name the coupling", "program": "dft"}, "notes": ["Coordinates of k are in the reciprocal axes of the conventional cell."], "structure": {"cell": {"a": 6.741, "b": 7.72, "c": 8.328, "alpha": 104.23, "beta": 93.31, "gamma": 101.32}, "sites": [["N", "1a", -0.0074, -0.0026, -0.0053], ["N", "1a", 0.3099, 0.2942, 0.6611], ["H", "1a", 0.1369, 0.3373, 0.4666], ["H", "1a", 0.2247, 0.216, 0.1193], ["H", "1a", 0.3117, 0.9014, 0.7619], ["H", "1a", 0.2865, 0.5647, 0.7504], ["H", "1a", 0.4383, 1.0113, 0.1988], ["H", "1a", 0.4726, 0.2395, 0.8538], ["H", "1a", 0.5165, 0.5106, 0.8227], ["H", "1a", 0.6167, 0.9165, 0.5047], ["H", "1a", 0.6778, 0.0407, 0.3855], ["H", "1a", 0.7496, 0.0439, 0.8569], ["H", "1a", 0.7708, 0.7724, 0.869], ["H", "1a", 0.7503, 0.2465, 0.6227], ["H", "1a", 0.8795, 0.4412, 0.6358], ["H", "1a", 0.9679, 0.2241, 0.9039], ["H", "1a", 0.9605, 0.5505, 0.9451], ["H", "1a", 0.976, 0.0059, 0.357], ["Zn", "1a", 0.6516, 0.5299, 0.2674], ["C", "1a", 0.0234, 0.7298, 0.4905], ["C", "1a", 0.0247, 0.6961, -0.0135], ["C", "1a", 0.0838, 0.052, 0.4673], ["C", "1a", 0.1305, 0.929, 0.5522], ["C", "1a", 0.173, 0.2349, 0.5245], ["C", "1a", 0.1762, 0.068, 0.0852], ["C", "1a", 0.2161, 0.7645, 0.0766], ["C", "1a", 0.2698, 0.9945, 0.6945], ["C", "1a", 0.2918, 0.9532, 0.1259], ["C", "1a", 0.3362, 0.6326, 0.1186], ["C", "1a", 0.3598, 0.1783, 0.7462], ["C", "1a", 0.4053, 0.4893, 0.7158], ["C", "1a", 0.5116, 0.5645, 0.5817], ["C", "1a", 0.7878, 0.2244, 0.1073], ["C", "1a", 0.8726, 0.1227, 0.9536], ["C", "1a", 0.9161, 0.8155, 0.9454], ["O", "1a", 0.047, 0.6253, 0.578], ["O", "1a", 0.2516, 0.4687, 0.0867], ["O", "1a", 0.5055, 0.4528, 0.4405], ["O", "1a", 0.5201, 0.7029, 0.183], ["O", "1a", 0.5927, 0.7302, 0.6241], ["O", "1a", 0.616, 0.0363, 0.4866], ["O", "1a", 0.6866, 0.338, 0.0755], ["O", "1a", 0.8201, 0.1941, 0.2439], ["O", "1a", 0.8188, 0.3617, 0.7025], ["O", "1a", 0.916, 0.6907, 0.3506]], "relaxed_in": "r²SCAN+rVV10", "starting_structure": "a measured one from the Crystallography Open Database"}, "values": {"band_gap_eV": 4.01, "gap_type": "indirect", "valence_top_at": "zone-boundary point k = (0.5, 0, −0.5)", "conduction_bottom_at": "zone-boundary point k = (0.5, 0, 0)", "least_direct_gap_eV": 4.11, "least_direct_gap_at": "zone-boundary point k = (0.5, 0, 0)", "band_gap_with_spin_orbit_eV": 4.01}, "ground_state": {"method": "r²SCAN+rVV10", "program": "dft", "energy_above_hull_meV_per_atom": 187, "band_gap_eV": 2.89, "magnetic_order": "none"}, "notes_on_the_results": {"notes": ["Spin–orbit coupling doesn't change the gap in r²SCAN on this structure, and so is taken not to change HSE06's."], "on_the_method": {"known_error": "In our tests on crystals other than halides to which it gave 4 to 6 eV, HSE06 missed 14 measured band gaps by 0.4 eV on average, nearly always too narrow, and 28 edges of absorption by as much, either way."}}, "run_times": {"this_property": ["HSE06 single point with band energies (45 atoms, 30 k-points, bands at 7 k-points): 46 s on 32 vCPUs (AMD EPYC).", "r²SCAN single point, 2 runs (45 atoms): 14 s (30 k-points) and 26 s (96 k-points) on 16 vCPUs (AMD EPYC).", "r²SCAN single point with band energies, 3 runs (45 atoms, 30 k-points): from 16 s (bands at 15 k-points) to 40 s (bands at 105 k-points) on 16 vCPUs (AMD EPYC), summing to 78 s.", "r²SCAN+SOC single point with band energies (45 atoms, 30 k-points, with a search for the band edges over many further k-points): 1.8 min on 16 vCPUs (AMD EPYC).", "Together these used 85 vCPU-minutes.", "Of these, the runs added for a study of the band edges with spin–orbit coupling (methods run: r²SCAN, r²SCAN+SOC) used 61 vCPU-minutes.", "A calculation may also rest on runs that weren't added for it."]}}